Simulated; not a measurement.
{"formula": "Ta2WMn", "space_group": "Fm-3m", "property": "magnetic ground state among collinear orders", "method": {"name": "r²SCAN", "program": "dft", "known_error": "On metals of V to Ni other than oxides and halides in our tests, it told rightly whether a magnet has a net moment or is an antiferromagnet in 82 of 96, made strong magnets' net moments 14% too large on average, and gave moments to 13 of 22 that have no magnetic order. Its competing phases and elements may have used any of our builds. Put on one zero, their energies agreed within 0.13 meV per atom in nine of ten, but about one magnetic run in fifty ended in another state."}, "notes": ["The moments are spins alone, and a site's is that within a sphere whose radius is about 0.4 of its atom's shortest bond.", "The values with spin–orbit coupling rest on a further run, with no atom moved and the spins started along c. All the others leave it out.", "Moments that are too large can reverse the polarisation's sign, as they do in iron.", "In our tests r²SCAN made most magnetic metals' net moments too large, a few by over half. A weak moment can be several times too large, and even a large one may not be real."], "caution": "Some of these results are doubtful; see the notes after them.", "values": {"magnetic_order": "ferromagnetic", "kind_of_order_is_decided_in_this_method": true, "net_moment_μB_per_formula_unit": 0.69, "magnetisation_T": 0.13, "site_moments_μB": {"Ta": -0.22, "W": 0.15, "Mn": 1.21}, "spin_polarisation_at_fermi_level_percent": -61, "with_spin_orbit": {"sizes_of_spin_moments_μB": {"Ta": 0.22, "W": 0.15, "Mn": 1.24}, "net_spin_moment_μB_per_formula_unit": 0.72}, "without_it_on_the_same_k_points": {"sizes_of_spin_moments_μB": {"Ta": 0.22, "W": 0.16, "Mn": 1.24}, "net_spin_moment_μB_per_formula_unit": 0.72}, "list_of_orders": [{"order": "parallel spins", "energy_meV_per_magnetic_atom": 0}, {"order": "spins opposed in 2/3 of the Mn–Mn pairs at 4.46 Å and none at 6.31 Å", "energy_meV_per_magnetic_atom": 15.2}, {"order": "spins opposed in 1/3 of the Mn–Mn pairs at 4.46 Å and 1/3 at 6.31 Å", "energy_meV_per_magnetic_atom": 18.4}, {"order": "spins opposed in 2/3 of the Mn–Mn pairs at 4.46 Å and 1/3 at 6.31 Å", "energy_meV_per_magnetic_atom": 34}]}, "structure": {"cell": {"a": 6.304}, "sites": [["Ta", "8c", 0.25, 0.25, 0.25], ["W", "4a", 0, 0, 0], ["Mn", "4b", 0.5, 0.5, 0.5]], "relaxed_in": "r²SCAN", "starting_structure": "a calculated one from the Alexandria database"}, "ground_state": {"method": "r²SCAN", "program": "dft", "energy_above_hull_meV_per_atom": 91}, "notes_on_the_results": {"notes": ["By their coarse meshes of k-points, the list's energies can be several meV off.", "The polarisation is averaged over about 0.1 eV, and is negative since it favours the minority spin.", "This is the lowest state found from nine collinear starts. The list's distances and energies, per Mn, are from rougher runs with fewer k-points, on the structure relaxed from parallel spins. With the two compared states relaxed and with the full k-points, the best other state lies 17.1 meV per Mn higher. The list leaves out the state without moments, which lies at +38."]}}